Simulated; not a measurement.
{"material": "WSSe (S–W–Se from the bottom) on WSe₂, antiparallel", "series": ["One layer on WSe₂, antiparallel, on a common lattice: the upper layer changes", "WSSe (S–W–Se from the bottom) on one layer, antiparallel, on a common lattice: the lower layer changes"], "method": "Plane-wave PAW DFT in VASP, with static nuclei and a dipole correction, for a free-standing stack. It's relaxed in r²SCAN+rVV10 at 380 eV and 12×12 k-points, and again in each of rev-vdW-DF2, optB86b-vdW and LDA, on that method's own lattice. The layers are strained to one lattice, at which their tensions cancel, so there is no moiré. HSE06-D3(BJ) gives single points on the r²SCAN+rVV10 structures, at 350 eV and 9×9 k-points. The RPA is a single point on PBEsol's orbitals at the r²SCAN+rVV10 structures, at 350 eV and 6×6 k-points in a cell 21 Å high, extrapolated from a response of up to 150 eV, without its long-wave term. Levels are generalised Kohn–Sham ones, on the mesh and the lines of symmetry, or for HSE06 on its mesh and at the main method's edges and valleys. Spin–orbit coupling is left out unless it's named, and starts with spin were tried in r²SCAN+rVV10. Each layer's type of structure is assumed, and it may never have been made in that form. The whole upper layer is shifted along the cell's long diagonal, and at each shift only its mean place in the plane is held. Each stacking keeps its symmetry, which in the hollows is threefold. Barriers and stresses are read from a Fourier series through those energies and slopes. Real bilayers switch by moving their walls, so the barrier gives no coercive field. The FFT grids are set by hand, so that compared runs share them, and VASP warns wherever one is under its accurate size.", "definitions": "In the eclipsed stacking the facing anions lie over each other, and the hollow ones are a third and two thirds of the cell's long diagonal from it. A stacking's letters are its planes' sites from the bottom, with capitals for the anions and a space between layers. Two layers are parallel if the sites run the same way from the first plane of each to its second. The binding energy is against the layers alone on the same lattice, per area of one interface, and a spacing is between the facing planes of atoms. The potential's step is the electrostatic potential in the vacuum above less that below, and so is positive where the dipole points up. An electron's vacuum level is that much higher below than above. The polarisation is the dipole per area, which is ε₀ times the step. The moved electrons are those that cross the middle of a gap as the layers are put together.", "known_errors": ["Against measurements, r²SCAN+rVV10's mean absolute error, as a share of their mean, is 16% for the steps of BN's and four dichalcogenides' parallel stacks of 2 to 6 layers (chiefly Wang et al., arXiv:2108.07659, and Cao et al., arXiv:2407.20303; 14 values, mostly too low; 18% in changes between like cases, with 13 of 16 the right way; mark met); 2.8% for a BN bilayer's steps up to 1.7 GPa (arXiv:2609.30491; 5 values, mostly too high; 13% in changes between like cases, with 10 of 10 the right way; mark met); 6% for the splittings at K between the layers of WSe₂ (2 values; 36% in changes between like cases, with 1 of 1 the right way; mark met); 7% for bilayers' shear modes (10 values, mostly too low; 29% in changes between like cases, with 4 of 4 the right way; mark met); 6% for their breathing modes (7 values, mostly too low; 48% in changes between like cases, with 5 of 5 the right way; mark met); 51% for a shear wall's width in WS₂ (Weston et al., arXiv:1911.12664, who don't define it; 1 value, too high; mark missed); 0.3% for hexagonal layers' lattice constants, against their bulk crystals' (11 values, mostly too high; 2.2% in changes between like cases, with 53 of 53 the right way; mark met); 1.6% for the distances between layers' middles, against their bulk crystals' (13 values, mostly too high; 3.4% in changes between like cases, with 67 of 67 the right way; mark met). The marks are our own, and were set beforehand.", "Barriers and binding energies weren't checked against measurements. In an early sample of these bilayers, the bridge's energy differs from the RPA's by 6% (40 cases, and 30% at worst) in r²SCAN+rVV10, and by 77% (40 cases, mostly above, and 124% at worst) in HSE06-D3(BJ). Neither the RPA nor HSE06-D3(BJ) has its own spacings, on which that energy depends steeply.", "The LDA has no long-range dispersion. Its binding energies in an early sample of bilayers differ from r²SCAN+rVV10's by 34% (144 cases, mostly below, and 50% at worst).", "In an early sample, Quantum ESPRESSO differs from VASP by 7% (47 cases, mostly below, and at worst −9.9 against +1.9 mV) in the step, and 11% (56 cases, mostly below, and 18% at worst) in the bridge's energy. Each such percentage is the sum of the differences' sizes over the sum of the values'. A later case can differ by more than the sample's worst.", "A Janus layer's own step differs between the codes through Quantum ESPRESSO's potentials, which were made for PBE. In one MoSSe layer its step is 11% under VASP's with PseudoDojo's and 5% over with SG15's, while harder potentials move VASP's by under 2%.", "Band edges and gaps weren't checked against measurements. These methods' gaps, HSE06's included, are usually under a free layer's quasiparticle gap."], "layers_from_the_bottom": [{"layer": "WSe₂", "structure": "trigonal prismatic (H)", "r²SCAN+rVV10": {"own_lattice_constant_A": 3.303, "strain_percent": -1.06, "size_of_its_own_step_V": 0.0}}, {"layer": "WSSe (S–W–Se from the bottom)", "structure": "trigonal prismatic (H)", "r²SCAN+rVV10": {"own_lattice_constant_A": 3.237, "strain_percent": 0.97, "size_of_its_own_step_V": 0.706}}], "symmetry": "The two hollow stackings aren't related by symmetry, so they can differ in energy, and their dipoles needn't be opposite.", "lattice_constant_A": {"r²SCAN+rVV10": 3.268, "rev-vdW-DF2": 3.265, "optB86b-vdW": 3.262, "LDA": 3.22}, "binding_energy_in_the_lower_hollow_meV_per_A2": {"r²SCAN+rVV10": 21.91, "LDA": 13.21}, "stackings": {"first hollow": {"sites": "AbA BaB", "spacing_A": {"r²SCAN+rVV10": 3.19, "rev-vdW-DF2": 3.107, "optB86b-vdW": 3.123, "LDA": 2.997}, "potential's_step_mV": {"r²SCAN+rVV10": 646.9, "rev-vdW-DF2": 635.9, "optB86b-vdW": 641.9, "LDA": 598.8, "HSE06-D3(BJ)": 696.6}, "upward_force_left_on_the_upper_layer_eV_per_A_per_cell": {"HSE06-D3(BJ)": -0.154}, "electrons_moved_up_1e12_per_cm2": {"r²SCAN+rVV10": [1.85]}, "shear_mode_of_rigid_layers_per_cm": {"r²SCAN+rVV10": 15.2, "rev-vdW-DF2": 15.9, "optB86b-vdW": 15.6, "LDA": 17.7}, "breathing_mode_of_rigid_layers_per_cm": {"r²SCAN+rVV10": 27.2, "rev-vdW-DF2": 28.1, "optB86b-vdW": 27.5, "LDA": 28.9}, "gap_eV": {"r²SCAN+rVV10": 1.018, "rev-vdW-DF2": 0.968, "rev-vdW-DF2 with spin–orbit coupling": 0.692, "optB86b-vdW": 0.97, "LDA": 1.057, "HSE06": 1.3}, "valence_and_conduction_edges_against_the_vacuum_above_eV": {"r²SCAN+rVV10": [-4.662, -3.644], "rev-vdW-DF2": [-4.654, -3.685], "rev-vdW-DF2 with spin–orbit coupling": [-4.429, -3.738], "optB86b-vdW": [-4.594, -3.624], "LDA": [-4.684, -3.627], "HSE06": [-4.752, -3.451]}, "their_places": {"r²SCAN+rVV10": ["K, with 99% and 1% on the layers from the bottom", "K, with 0% and 100% on the layers from the bottom"], "rev-vdW-DF2 with spin–orbit coupling": ["K, with 99% and 1% on the layers from the bottom", "K, with 0% and 100% on the layers from the bottom"], "HSE06": ["K, with 100% and 0% on the layers from the bottom", "K, with 0% and 100% on the layers from the bottom"]}}, "second hollow": {"sites": "AbA CbC", "energy_over_the_first_hollow_meV_per_cell": {"r²SCAN+rVV10": 18.14, "optB86b-vdW": 18.68, "LDA": 29.57, "HSE06-D3(BJ)": 24.18, "RPA@PBEsol": 18.95}, "spacing_A": {"r²SCAN+rVV10": 3.255, "rev-vdW-DF2": 3.172, "optB86b-vdW": 3.192, "LDA": 3.102}, "potential's_step_mV": {"r²SCAN+rVV10": 634.9, "rev-vdW-DF2": 621.2, "optB86b-vdW": 628.8, "LDA": 584.8, "HSE06-D3(BJ)": 687.0}, "upward_force_left_on_the_upper_layer_eV_per_A_per_cell": {"HSE06-D3(BJ)": -0.142}, "electrons_moved_up_1e12_per_cm2": {"r²SCAN+rVV10": [2.24]}, "shear_mode_of_rigid_layers_per_cm": {"r²SCAN+rVV10": 11.3, "rev-vdW-DF2": 11.8, "optB86b-vdW": 11.5, "LDA": 11.3}, "breathing_mode_of_rigid_layers_per_cm": {"r²SCAN+rVV10": 24.2, "rev-vdW-DF2": 24.6, "optB86b-vdW": 24.2, "LDA": 22.7}, "gap_eV": {"r²SCAN+rVV10": 1.017, "rev-vdW-DF2": 0.966, "rev-vdW-DF2 with spin–orbit coupling": 0.688, "optB86b-vdW": 0.968, "LDA": 1.109, "HSE06": 1.299}, "valence_and_conduction_edges_against_the_vacuum_above_eV": {"r²SCAN+rVV10": [-4.665, -3.648], "rev-vdW-DF2": [-4.657, -3.691], "rev-vdW-DF2 with spin–orbit coupling": [-4.428, -3.74], "optB86b-vdW": [-4.597, -3.629], "LDA": [-4.742, -3.634], "HSE06": [-4.754, -3.455]}, "their_places": {"r²SCAN+rVV10": ["K, with 100% and 0% on the layers from the bottom", "K, with 0% and 100% on the layers from the bottom"], "rev-vdW-DF2 with spin–orbit coupling": ["K, with 99% and 1% on the layers from the bottom", "K, with 0% and 100% on the layers from the bottom"], "HSE06": ["K, with 100% and 0% on the layers from the bottom", "K, with 0% and 100% on the layers from the bottom"]}}, "bridge": {"sites": "midway between the hollows", "energy_over_the_first_hollow_meV_per_cell": {"r²SCAN+rVV10": 21.44, "LDA": 28.98, "HSE06-D3(BJ)": 36.49, "RPA@PBEsol": 22.18}, "spacing_A": {"r²SCAN+rVV10": 3.318, "LDA": 3.163}, "potential's_step_mV": {"r²SCAN+rVV10": 646.4, "LDA": 600.5, "HSE06-D3(BJ)": 696.8}, "upward_force_left_on_the_upper_layer_eV_per_A_per_cell": {"HSE06-D3(BJ)": -0.142}}, "eclipsed": {"sites": "AbA AcA", "energy_over_the_first_hollow_meV_per_cell": {"r²SCAN+rVV10": 71.4, "optB86b-vdW": 70.87, "LDA": 70.73, "HSE06-D3(BJ)": 132.86}, "spacing_A": {"r²SCAN+rVV10": 3.769, "rev-vdW-DF2": 3.677, "optB86b-vdW": 3.685, "LDA": 3.68}, "potential's_step_mV": {"r²SCAN+rVV10": 670.4, "rev-vdW-DF2": 664.8, "optB86b-vdW": 671.7, "LDA": 637.3, "HSE06-D3(BJ)": 717.8}, "upward_force_left_on_the_upper_layer_eV_per_A_per_cell": {"HSE06-D3(BJ)": -0.12}}}, "sliding_between_the_hollows": {"change_in_the_step_from_the_first_to_the_second_mV": {"r²SCAN+rVV10": -12.0, "rev-vdW-DF2": -14.7, "optB86b-vdW": -13.0, "LDA": -14.0, "HSE06-D3(BJ)": -9.6}, "half_the_change_in_polarisation_pC_per_m": {"r²SCAN+rVV10": 0.053, "rev-vdW-DF2": 0.065, "optB86b-vdW": 0.058, "LDA": 0.062, "HSE06-D3(BJ)": 0.043}, "methods_agree_on_that_change's_sign": "yes", "methods_agree_on_the_lower_hollow": "yes", "barrier_from_the_lower_hollow_meV_per_cell": {"r²SCAN+rVV10": 23.12, "LDA": 32.97}, "barrier_from_the_lower_hollow_meV_per_A2": {"r²SCAN+rVV10": 2.499, "LDA": 3.672}, "barrier_from_the_higher_hollow_meV_per_cell": {"r²SCAN+rVV10": 4.98, "LDA": 3.41}, "largest_shear_stress_out_of_the_lower_hollow_MPa": {"r²SCAN+rVV10": 544.0, "optB86b-vdW": 564.0, "LDA": 753.0}}, "r²SCAN+rVV10_along_the_long_diagonal": {"shift_from_the_eclipsed_stacking_A": [0.0, 0.943, 1.887, 2.359, 2.83, 3.302, 3.774, 4.717], "energy_meV_per_cell": [71.4, 45.37, 0.0, 10.0, 21.44, 22.12, 18.14, 49.12], "spacing_A": [3.769, 3.519, 3.19, 3.245, 3.318, 3.309, 3.255, 3.538], "potential's_step_mV": [670.4, 658.8, 646.9, 647.2, 646.4, 640.7, 634.9, 656.7]}, "second_code": {"method": "rev-vdW-DF2 in Quantum ESPRESSO, with PseudoDojo's norm-conserving potentials at 90 Ry, on VASP's structures", "bridge's_energy_over_the_first_hollow_meV_per_cell": {"Quantum ESPRESSO": 21.22}, "first_hollow's_step_mV": {"VASP": 635.9, "Quantum ESPRESSO": 566.6}}, "r²SCAN+rVV10_structure_in_the_first_hollow": {"cell_A": [[2.8303, -1.6341, 0.0], [2.8303, 1.6341, 0.0], [0.0, 0.0, 24.0]], "fractional_positions": {"Se": "0.0000 0.0000 0.2966; 0.0000 0.0000 0.4367; 0.3333 0.3333 0.7034", "W": "0.3333 0.3333 0.3666; 0.0000 0.0000 0.6330", "S": "0.3333 0.3333 0.5696"}}, "run_times": ["rev-vdW-DF2 single point in Quantum ESPRESSO, 3 runs (6 atoms): 244 to 275 s each on 16 vCPUs (AMD EPYC)."]}